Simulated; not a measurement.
{"formula": "La2Zn5Al3", "space_group": "Ibam", "property": "Bader charges", "method": {"name": "r²SCAN, with Bader's analysis of the density", "program": "our DFT code", "known_error": "In our tests on over 100 crystals, our DFT code's and VASP's mean charges of an element differed by 0.01 e in the median, and by about 0.3 e at most, in perchlorates, where our DFT code's match a calculation with all the electrons."}, "notes": ["Sites are numbered by element in the order of the structure's list, and are given only where an element's atoms differ by 0.05 e or more.", "A Bader charge is not an oxidation state: in a salt it's usually smaller, and in an alloy it also counts how the atoms share the space.", "Our own script averages the atoms' charges, and gives any maximum of the density on a bond between two like atoms of a non-metal or metalloid to those atoms.", "Electrons between the atoms, as in an electride, count as an atom's unless the density has a maximum there."], "values": {"mean_charges_e": {"La": 1.43, "Zn": -0.91, "Al": 0.56}, "charges_of_unlike_sites_e": {"Zn1": -1.05, "Zn2": -0.62, "Zn3": -1.13, "Al1": 0.6, "Al2": 0.54}, "mean_basin_volumes_Å3": {"La": 23.2, "Zn": 21.1, "Al": 15.3}}, "structure": {"cell": {"a": 10.59, "b": 12.24, "c": 6.114}, "sites": [["La", "8j", 0.2443, 0.1249, 0], ["Zn", "4a", 0, 0, 0.25], ["Zn", "8g", 0, 0.2605, 0.25], ["Zn", "8j", 0.1365, 0.3762, 0], ["Al", "4b", 0.5, 0, 0.25], ["Al", "8j", 0.126, 0.8705, 0]], "relaxed_in": "r²SCAN", "starting_structure": "a calculated one from the Alexandria database"}, "ground_state": {"method": "r²SCAN", "program": "our DFT code", "energy_above_hull_meV_per_atom": 17, "magnetic_order": "none"}, "run_times": {"this_property": ["Our DFT code, r²SCAN single point with Bader charges (20 atoms, 256 k-points): 30 s on 16 vCPUs (AMD EPYC)."]}}